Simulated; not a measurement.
{"formula": "Fe6AlGe", "space_group": "P4/mmm", "property": "magnetic ground state among collinear orders", "method": {"name": "r²SCAN", "program": "dft", "known_error": "On metals of V to Ni other than oxides and halides in our tests, it told rightly whether a magnet has a net moment or is an antiferromagnet in 82 of 96, made strong magnets' net moments 14% too large on average, and gave moments to 13 of 22 that have no magnetic order. Its competing phases and elements may have used one too. Put on one zero, their energies agreed within 0.13 meV per atom in nine of ten, but about one magnetic run in fifty ended in another state."}, "notes": ["The moments are spins alone, and a site's is that within a sphere whose radius is about 0.4 of its atom's shortest bond.", "A label such as Fe1 counts that element's sites, in the structure's order.", "The polarisation is averaged over about 0.1 eV.", "Moments that are too large can reverse the polarisation's sign, as they do in iron.", "r²SCAN puts the magnetic metals Cr, Fe and Co too low in energy beside many of their compounds, so one that has been made can seem unstable, most of all where that element is among its competing phases.", "In our tests r²SCAN made most magnetic metals' net moments too large, a few by over half. A weak moment can be several times too large, and even a large one may not be real."], "caution": "Some of these results are doubtful; see the notes after them.", "values": {"magnetic_order": "ferromagnetic", "kind_of_order_is_decided_in_this_method": true, "net_moment_μB_per_formula_unit": 14.74, "magnetisation_T": 1.77, "site_moments_μB": {"Fe1": 2.65, "Fe2": 2.6, "Fe3": 2.62, "Al": -0.18, "Ge": -0.16}, "spin_polarisation_at_fermi_level_percent": 26, "list_of_orders": [{"order": "parallel spins", "energy_meV_per_magnetic_atom": 0}, {"order": "spins opposed in half of the Fe2–Fe3 pairs at 2.58 Å and none of the Fe1–Fe3 pairs at 2.58 Å", "energy_meV_per_magnetic_atom": 75}, {"order": "spins opposed in none of the Fe2–Fe3 pairs at 2.58 Å and half of the Fe1–Fe3 pairs at 2.58 Å", "energy_meV_per_magnetic_atom": 95}, {"order": "spins opposed in all of the Fe2–Fe3 pairs at 2.58 Å and none of the Fe1–Fe3 pairs at 2.58 Å", "energy_meV_per_magnetic_atom": 138}]}, "structure": {"cell": {"a": 3.646, "c": 7.302}, "sites": [["Fe", "1a", 0, 0, 0], ["Fe", "1b", 0, 0, 0.5], ["Fe", "4i", 0, 0.5, 0.2503], ["Al", "1c", 0.5, 0.5, 0], ["Ge", "1d", 0.5, 0.5, 0.5]], "relaxed_in": "r²SCAN", "starting_structure": "a calculated one, made by putting other elements into a structure from the Materials Project or the Crystallography Open Database and relaxing it with the learned potential PET-OMat"}, "ground_state": {"method": "r²SCAN", "program": "dft", "energy_above_hull_meV_per_atom": 5}, "notes_on_the_results": {"notes": ["By their coarse meshes of k-points, the list's energies can be several meV off.", "This is the lowest state found from 17 collinear starts. The list's distances and energies, per Fe, are from rougher runs with fewer k-points, on the structure relaxed from parallel spins. With the two compared states relaxed and with the full k-points, the best other state of short period lies 115 meV per Fe higher. An order that turns over less often, as with two layers up and two down, lies closer to parallel spins, at +68 meV per Fe with the full k-points, but isn't counted as the best other state. At least one more order whose period is longer than the shortest in its direction lies closer too, and isn't counted either. The list leaves out further states, from +159 up."]}}